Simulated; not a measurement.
{"formula": "Li2SeO4·H2O", "space_group": "P2_1", "property": "refractive index and optical absorption", "method": {"name": "r²SCAN by independent particles, moved to HSE06's gap, without excitons, local fields, phonons or spin–orbit coupling", "program": "dft", "known_error": "In our tests on 54 crystals with direct gaps over 1.2 eV, it missed the refractive index measured below the gap by 3% on average, while Abbe numbers were about a quarter too high, and absorption near the edge was often only half the measured."}, "notes": ["The onsets share the error of HSE06's gap. In our tests on 19 crystals other than halides to which it gave over 6 eV, HSE06 missed the measured gap, mostly an edge of absorption, by 0.65 eV on average, and was usually too narrow.", "The remaining notes are on the crystal's structure and ground state.", "The gap in r²SCAN is typically 20 to 30% too narrow, by our tests."], "structure": {"cell": {"a": 5.568, "b": 4.955, "c": 8.501, "beta": 107.4}, "sites": [["Li", "2a", 0.058, 0, 0.3989], ["Li", "2a", 0.1823, 0.4905, 0.0023], ["H", "2a", 0.4462, 0.0901, 0.3113], ["H", "2a", 0.4775, 0.1834, 0.4863], ["Se", "2a", 0.2175, 0.9916, 0.7931], ["O", "2a", 0.0564, 0.8702, 0.6121], ["O", "2a", 0.1089, 0.8613, 0.9366], ["O", "2a", 0.1736, 0.3209, 0.7909], ["O", "2a", 0.4163, 1.0303, 0.4127], ["O", "2a", 0.4862, 0.4131, 0.1726]], "relaxed_in": "r²SCAN", "starting_structure": "a calculated one from the Materials Project"}, "values": {"refractive_index_at_long_wavelengths": 1.56, "electronic_permittivity": 2.43, "refractive_index_at_589_nm": 1.57, "refractive_index_at_589_nm_by_polarisation": {"at 44° from a": 1.56, "at 26° from c": 1.58, "along b": 1.58}, "birefringence_at_long_wavelengths": 0.019, "birefringence_at_589_nm": 0.02, "abbe_number": 61, "onset_of_direct_absorption_at_1_per_μm_eV": 7.0, "onset_above_band_gap_eV": 0.6, "onset_of_direct_absorption_at_10_per_μm_eV": 7.37, "direct_absorption_at_589_nm_per_μm": 0, "efficiency_of_an_ideal_solar_cell_0.5_μm_thick_by_direct_absorption_percent": 0.0}, "ground_state": {"method": "r²SCAN", "program": "dft", "energy_above_hull_meV_per_atom": 6, "magnetic_order": "none"}, "notes_on_the_results": {"notes": ["Every transition is moved up by 1.33 eV, which makes the least direct gap 6.41 eV, as in HSE06. That is also its band gap, to within 0.02 eV.", "The transition across r²SCAN's least direct gap, at Γ, is weak: its Kane energy 2|p|²/m is 0.03 eV, as a mean over polarisations. The first transition at that point whose mean Kane energy is 1 eV or more lies 0.66 eV higher.", "Direct absorption that is under 1 per μm, but can still matter in a thick piece, begins at the least direct gap of 6.41 eV.", "Some polarisation reaches 1 per μm at 6.89 eV, and at 7.11 eV all of them do, a spread of 0.22 eV. The first polarisation lies along b and the last at 7° from a, 90° apart.", "Up to 13 eV, the mean ε₂, smoothed, has peaks of 2.4 at 8.6 eV, 3.3 at 10.3 eV and 4.3 at 12.3 eV."]}, "run_times": {"this_property": ["HSE06 single point with band energies (20 atoms, 24 k-points, bands at 5 k-points): 28 s on 16 vCPUs (AMD EPYC).", "r²SCAN single point with independent-particle optics, 2 runs (20 atoms, 80 k-points): 30 s (1 k-point for the optics, 35 empty bands) and 4.4 min (53 empty bands) on 4 vCPUs (AMD EPYC).", "Together these used 27 vCPU-minutes."]}}